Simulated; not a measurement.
{"formula": "La2Cu2O5", "space_group": "C2/m", "property": "a calculation that gave no result", "of": {"calculation": "magnetocrystalline anisotropy", "settings": {"functional": "r2SCAN", "self-consistent": false}}, "method": {"name": "magnetocrystalline anisotropy, for the crystal as relaxed in r²SCAN+U (U = 3 eV on Cu)", "program": "dft"}, "notes": ["The remaining notes are on the crystal's structure and ground state.", "In our tests on ten oxides and oxychlorides of divalent Cu, the gap in r²SCAN with a U missed measured ones by 0.4 eV on average, and was from 1.0 too narrow to 0.4 too wide.", "r²SCAN+U can choose the wrong magnetic order, or give one to a crystal that really has none."], "caution": "The crystal's structure or ground state is in some doubt; see the notes after the results.", "structure": {"cell": {"a": 13.112, "b": 4.036, "c": 5.128, "beta": 110.8}, "sites": [["La", "4i", 0.3814, 0, 0.6783], ["Cu", "4i", 0.0969, 0, 0.795], ["O", "2a", 0, 0, 0], ["O", "4i", 0.185, 0, 0.5752], ["O", "4i", 0.412, 0, 0.2066]], "relaxed_in": "r²SCAN+U (U = 3 eV on Cu)", "starting_structure": "a calculated one from the Alexandria database"}, "ground_state": {"method": "r²SCAN+U", "program": "dft", "energy_above_hull_meV_per_atom": 33, "magnetic_order": "antiferromagnetic"}, "notes_on_the_results": {"notes": ["The anisotropy is not settled, since second variation couldn't be solved, and self-consistent runs alone aren't made for an order of so low a symmetry. The finest k-mesh has 64 points, with a smearing of 0.05 eV.", "The remaining notes are on the crystal's structure and ground state.", "Another structure of this formula, a measured one (COD 2005541) in space group Pbam, lies 15 meV per atom below the crystal."]}, "run_times": {"this_calculation": ["r²SCAN single point with force-theorem magnetic anisotropy, stopped by an error (18 atoms, 48 k-points, spin-polarised): 29 s on 16 vCPUs (AMD EPYC).", "r²SCAN single point, 2 runs (18 atoms, spin-polarised): 17 s (48 k-points) and 18 s (64 k-points) on 16 vCPUs (AMD EPYC).", "pymatgen, Ewald sums of magnetic dipoles: 1 s on 4 vCPUs (AMD EPYC).", "Together these used 17 vCPU-minutes."]}}